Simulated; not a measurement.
{"formula": "La3AgIn12", "space_group": "P4/mmm", "property": "plasma frequency and Fermi velocity", "method": {"name": "r²SCAN", "program": "The DFT code and BoltzTraP2 26.3.1", "known_error": "In our tests on 28 metals, its plasma frequencies missed the measured ones by 13% in the median and were mostly too high, most of all in the magnets Fe and FeSn, at 1.7 and 2.6 times the measured."}, "notes": ["BoltzTraP2 interpolated the bands from 2310 irreducible k-points. The sums over the Fermi surface are at 300 K, without spin–orbit coupling. The plasma frequency is Drude's, unscreened. All electrons are taken to have one mean free path λ, which isn't calculated. Correlations that make electrons heavier are left out."], "structure": {"cell": {"a": 4.715, "c": 18.797}, "sites": [["La", "1a", 0, 0, 0], ["La", "2g", 0, 0, 0.2595], ["Ag", "1b", 0, 0, 0.5], ["In", "1c", 0.5, 0.5, 0], ["In", "1d", 0.5, 0.5, 0.5], ["In", "2h", 0.5, 0.5, 0.2463], ["In", "4i", 0, 0.5, 0.1287], ["In", "4i", 0, 0.5, 0.3911]], "relaxed_in": "r²SCAN", "starting_structure": "a calculated one from the Alexandria database"}, "values": {"plasma_frequency_eV": 4.32, "rms_fermi_velocity_1e5_m_per_s": 6.7, "resistivity_times_mean_free_path_1e-16_ohm_m2": 19.1, "lowest_plasma_frequency_eV": 3.39, "highest_plasma_frequency_eV": 4.72, "resistivity_times_mean_free_path_along_best_axis_1e-16_ohm_m2": 16.5, "resistivity_times_mean_free_path_along_worst_axis_1e-16_ohm_m2": 27.5}, "ground_state": {"method": "r²SCAN", "program": "dft", "energy_above_hull_meV_per_atom": 36, "magnetic_order": "none"}, "notes_on_the_results": {"notes": ["The plasma frequency is 4.72 eV in the ab plane and 3.39 along c, with a root mean square of 4.32. On their own k-mesh, these sums have 0.42 states per eV and atom at the Fermi level.", "The resistivity times λ is 16.5 × 10⁻¹⁶ Ω m² in the ab plane and 27.5 along c, with a harmonic mean of 19.1."]}, "run_times": {"this_property": ["r²SCAN single point with band energies, 12 runs (16 atoms, 144 k-points): from 14 s (bands at 63 k-points) to 97 s (bands at 1,155 k-points) on 16 vCPUs (AMD EPYC), summing to 11 min.", "BoltzTraP2, band interpolation and Boltzmann transport, 6 runs (16 atoms, 8 bands): from 3 s (63 irreducible k-points) to 42 s (2,310 irreducible k-points) on 4 vCPUs, summing to 75 s.", "Together these used 3.1 vCPU-hours."]}}